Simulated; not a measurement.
{"formula": "CH4N3Rb", "space_group": "Pnma", "property": "spin–orbit splittings at the band edges", "method": {"name": "r²SCAN with spin–orbit coupling", "program": "dft", "known_error": "In our tests on 11 semiconductors with no atom heavier than tellurium, r²SCAN's split-off energies were typically 5% under the measured ones (in Carrier and Wei, arXiv:cond-mat/0403409), while its gaps are usually too narrow, and its spin splittings have had only one test against measurement (Sakano et al., arXiv:1205.3005)."}, "notes": ["The bands, and so the gap, were made self-consistent with spin–orbit coupling, with no atom moved.", "The crystal has an inversion, which with time reversal keeps every level twofold, so no band's spins are split.", "Coordinates of k are in the reciprocal axes of the conventional cell.", "The remaining notes are on the crystal's structure and ground state.", "The gap in r²SCAN+rVV10 is typically 20 to 30% too narrow, by our tests."], "structure": {"cell": {"a": 6.871, "b": 6.976, "c": 7.408}, "sites": [["Rb", "4c", 0.0261, 0.25, 0.074], ["C", "4c", 0.1424, 0.25, 0.6275], ["N", "4c", 0.0198, 0.25, 0.48], ["N", "8d", 0.1969, 0.0765, 0.6861], ["H", "8d", 0.0476, 0.6262, 0.56], ["H", "8d", 0.2031, 0.593, 0.2866]], "relaxed_in": "r²SCAN+rVV10", "starting_structure": "a measured one from the Crystallography Open Database"}, "values": {"r²SCAN_gap_without_the_coupling_eV": 4.63, "r²SCAN_gap_with_the_coupling_eV": 4.63, "valence_top_at": "Γ", "conduction_bottom_at": "zone-boundary point k = (0.5, 0, 0.5)", "valence_spin_splitting_meV": 0, "valence_spin_splitting_coefficient_α_eV_Å": 0, "conduction_spin_splitting_meV": 0, "conduction_spin_splitting_coefficient_α_eV_Å": 0}, "ground_state": {"method": "r²SCAN+rVV10", "program": "dft", "energy_above_hull_meV_per_atom": 0, "magnetic_order": "none"}, "notes_on_the_results": {"notes": ["Without the coupling, neither edge is a threefold level that lies clear of the other bands, so no split-off energy is given."]}, "run_times": {"this_property": ["r²SCAN single point (36 atoms, 36 k-points): 13 s on 4 vCPUs (AMD EPYC).", "r²SCAN single point (36 atoms, 120 k-points): 9 s on 16 vCPUs (AMD EPYC).", "r²SCAN single point with band energies, 3 runs (36 atoms, 36 k-points): from 6 s (bands at 10 k-points) to 12 s (bands at 67 k-points) on 16 vCPUs (AMD EPYC), summing to 26 s.", "r²SCAN+SOC single point with band energies (36 atoms, 36 k-points, with a search for the band edges over many further k-points): 18 s on 16 vCPUs (AMD EPYC).", "Together these used 15 vCPU-minutes."]}}